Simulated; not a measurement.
{"formula": "Mn3P4", "space_group": "C2/m", "property": "band gap", "method": {"name": "HSE06, without phonons or spin–orbit coupling", "program": "dft", "known_error": "In our tests HSE06 closed several narrow gaps, of up to 0.3 eV, and an optical one of 0.75 eV. A zero can also be false where the real crystal has a lower symmetry."}, "notes": ["The run keeps the crystal's symmetry, so it could miss a gap that needs orbitals or charges to order.", "The remaining notes are on the crystal's structure and ground state.", "r²SCAN can give a metal moments that are too large, or that the real one lacks, and can choose the wrong order."], "values": {"band_gap_eV": 0.0}, "structure": {"cell": {"a": 11.209, "b": 3.265, "c": 5.852, "beta": 117.17}, "sites": [["Mn", "2a", 0, 0, 0], ["Mn", "4i", 0.2603, 0, 0.3063], ["P", "4i", 0.0895, 0, 0.4485], ["P", "4i", 0.3558, 0, 0.0202]], "relaxed_in": "r²SCAN", "starting_structure": "a guess, made by putting other elements into another crystal's structure, and relaxing or resizing it with learned potentials"}, "ground_state": {"method": "r²SCAN", "program": "dft", "energy_above_hull_meV_per_atom": 68, "band_gap_eV": 0.0, "magnetic_order": "antiferromagnetic"}, "run_times": {"this_property": ["HSE06 single point with band energies (14 atoms, 80 k-points, bands at 9 k-points, spin-polarised): 46 s on 16 vCPUs (AMD EPYC).", "HSE06 single point (14 atoms, 80 k-points, spin-polarised): 26 s on 16 vCPUs (AMD EPYC).", "Together these used 19 vCPU-minutes."]}}